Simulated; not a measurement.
{"material": "amorphous B₆₆Zr₁₆Al₁₃Si₅ oxynitride with 38% N", "nominal_atomic_percent": {"Al": 5.53, "B": 28.1, "N": 21.82, "O": 35.6, "Si": 2.13, "Zr": 6.81}, "how_its_cells_were_made": "The learned potential PET-MAD-S 1.6 cooled 6 melts of about 101 atoms (starting temperature 2900 to 3600 K) at 81 to 98 K/ps, with its pressure corrected to DFT's, to 45% of their starting temperature, and then to 300 K in a few ps. VASP, in r²SCAN+rVV10 without spin, then relaxed each glass's atoms and volume at 0 K. Springs kept the hot anions from pairing. So fast a quench leaves more disorder than a real glass has, and the composition may really crystallise or unmix.", "cell": "Number 6 of 6. One cell's values scatter about the glass's.", "atoms_in_the_cell": {"Al": 6, "B": 28, "N": 22, "O": 36, "Si": 2, "Zr": 7}, "structure": {"method": "A learned potential's quench, last relaxed in r²SCAN+rVV10 by our DFT code.", "cubic_cell_side_angstrom": 10.265, "positions_angstrom": {"Al": [[7.96, 4.09, 8.04], [4.76, 0.04, 5.21], [7.16, 4.98, 3.15], [6.8, 9.8, 1.46], [0.07, 9.69, 9.53], [9.06, 1.71, 0.27]], "B": [[3.37, 6.04, 7.88], [8.49, 5.79, 1.1], [6.86, 8.81, 4.22], [2.63, 2.67, 3.83], [0.31, 6.89, 0.26], [4.07, 2.44, 5.78], [4.49, 6.01, 2.36], [6.76, 4.15, 0.5], [8.0, 1.25, 8.47], [2.5, 4.87, 3.24], [8.62, 2.78, 5.1], [0.4, 4.99, 1.92], [0.42, 3.67, 3.94], [6.48, 7.23, 1.5], [8.48, 1.52, 2.96], [5.2, 0.62, 9.72], [1.71, 0.91, 7.5], [6.37, 1.92, 1.21], [3.15, 8.21, 6.68], [2.48, 0.27, 9.8], [0.31, 0.32, 2.21], [1.47, 6.68, 6.35], [2.42, 6.23, 1.18], [0.3, 3.76, 9.38], [5.54, 5.55, 9.01], [5.7, 1.35, 7.52], [8.49, 8.13, 0.28], [7.02, 4.41, 5.81]], "N": [[7.73, 1.51, 1.66], [1.87, 3.9, 4.16], [7.02, 0.73, 7.58], [9.81, 4.1, 8.18], [7.69, 4.61, 1.4], [5.51, 0.79, 0.88], [7.81, 7.05, 1.0], [1.76, 5.38, 2.14], [9.7, 0.81, 3.19], [6.24, 4.38, 4.6], [4.93, 1.49, 6.36], [9.83, 7.98, 10.0], [7.23, 5.42, 6.8], [3.8, 6.48, 1.23], [9.99, 3.19, 5.11], [9.92, 5.78, 0.97], [4.21, 5.07, 8.62], [3.61, 7.46, 7.88], [1.9, 7.97, 6.04], [1.63, 0.07, 8.68], [5.91, 6.9, 9.03], [3.89, 5.21, 3.42]], "O": [[8.52, 5.68, 3.93], [4.97, 9.7, 9.17], [4.03, 3.8, 5.96], [4.42, 10.07, 3.53], [0.09, 0.42, 0.84], [9.16, 0.66, 8.9], [2.19, 2.3, 7.59], [2.25, 5.66, 7.1], [5.71, 8.31, 1.2], [4.64, 6.25, 5.81], [7.75, 8.38, 6.96], [1.42, 0.56, 6.26], [1.7, 6.87, 0.17], [0.3, 5.99, 6.03], [7.83, 2.47, 9.08], [2.76, 2.28, 2.54], [1.66, 4.11, 9.37], [6.57, 9.89, 5.19], [2.96, 1.5, 10.25], [6.75, 7.59, 4.76], [5.91, 6.25, 2.39], [3.26, 1.91, 4.79], [6.6, 4.59, 9.4], [10.11, 4.02, 2.75], [7.24, 9.22, 3.03], [9.09, 0.25, 5.94], [1.48, 10.01, 2.77], [7.95, 2.26, 4.02], [2.83, 9.49, 0.4], [7.93, 9.36, 0.22], [7.79, 3.22, 6.19], [5.86, 3.16, 0.88], [5.16, 1.75, 8.79], [4.22, 8.98, 6.22], [10.15, 3.03, 0.16], [9.64, 8.24, 4.59]], "Si": [[4.7, 4.93, 4.93], [7.71, 9.93, 6.44]], "Zr": [[3.37, 0.43, 2.05], [8.67, 6.8, 5.45], [0.89, 3.99, 6.69], [0.4, 9.85, 4.82], [4.24, 7.9, 9.87], [3.32, 3.15, 9.06], [5.82, 7.33, 7.0]]}}, "density": {"method": "The volume that VASP's r²SCAN+rVV10 gave after the learned potential's quench.", "known_error": "It was 4% from the measured density (root mean square) in 45 oxide glasses and dense films.", "g_per_cm3": 3.14}, "thermal_conductivity": {"method": "Calculated by the harmonic theory of Allen and Feldman, in r²SCAN+rVV10 without spin, by our plane-wave PAW DFT code. That relaxed the cell's atoms again at its volume, to 0.003 eV/Å, and found its force constants by perturbation theory, at 500 eV and Γ. They were interpolated to 4×4×4 wavevectors, with the long-ranged forces of the Born charges. A mode's diffusivity sums its couplings to the others by the heat flux, and we gave that sum's delta function a Gaussian's standard deviation of 1.9 meV, which is four spacings of the lower half of the modes. The modes have Bose–Einstein statistics, and the structure is frozen at every temperature. Anharmonicity, the long free paths of sound waves, any electrons' heat and a film's interfaces are left out.", "known_error": "It usually reads low, and it failed its check on films. For about 55 bulk oxide glasses at room temperature, it gave a median 0.8 of the measured value, and 0.65 to 1.1 for eight in ten. About a quarter of those were measured as diffusivities, which we multiplied by our own heat capacities. For 19 oxide and nitride films the median was 0.8 too, but that range was 0.5 to 1.6, and it predicted the changes between one laboratory's films no better than assuming none. In–Zn and In–Ga–Zn oxides read 0.45 to 0.75, and no oxide of Hf or Zr could be checked. Other temperatures are nearly unchecked, and the cold values can be much lower still, as Si₃N₄'s was at 100 K.", "at_300_k_w_per_m_k": 0.879, "along_x_y_and_z_at_300_k_w_per_m_k": [1.02, 0.816, 0.797], "by_temperature_w_per_m_k": {"100 K": 0.375, "150 K": 0.552, "200 K": 0.688, "250 K": 0.794, "300 K": 0.879, "400 K": 1.0, "500 K": 1.09, "600 K": 1.14}}, "dielectric_response": {"method": "Perturbation theory in r²SCAN+rVV10 by our DFT code, on a shifted 2×2×2 mesh, with the ions' part from the harmonic modes at Γ. One soft mode can dominate that part in a cell.", "known_error": "These weren't themselves checked against measurements. In 356 oxide cells both constants were a median 2% above those of a method in VASP, whose static constant erred by about 25% against measured oxides. That one was 1.6 to 1.8 times too high for five of nine films with much La or Zr, and only 0.4 to 0.6 of the four highest measured constants, those of Nb₂O₅, SrTa₂O₆, LaLuO₃ and a bismuth borate.", "electronic_dielectric_constant": 3.54, "static_dielectric_constant": 8.7, "mean_born_charges_e": {"Al": 3.0, "B": 2.19, "N": -2.17, "O": -1.98, "Si": 3.34, "Zr": 4.72}}, "run_times": ["r²SCAN+rVV10 relaxation, perturbation theory with a field and Allen–Feldman sums in our DFT code (101 atoms): 368 s on 16 vCPUs (AMD EPYC)."]}